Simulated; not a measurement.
{"formula": "SrPdP", "space_group": "Pmc2_1", "property": "orbital make-up of the electronic states", "method": {"name": "r²SCAN, with Löwdin's projections of the states", "program": "our DFT code", "known_error": "In our tests on 61 crystals, our DFT code and VASP agreed within 0.05 eV on a centre and 1 point on a share nine times in ten, but another choice of orbitals often changes a share by 10 to 60% of itself, and typically moves a centre by 0.1 eV, or by 0.3 for an early metal's d and 0.7 for a metal's p."}, "notes": ["Our DFT code projects the states on free atoms' orbitals, made orthogonal by Löwdin's method, and our own script averages over energy, so counts and shares are approximate.", "A shell's centre is the mean energy of the middle 80% of its filled states, over all its element's atoms, and its marks are the means around their 10% and 90% points. Its count includes its share of the bonds, so a formally empty shell has one too.", "Energies are from the valence-band top, and states are counted down to −12 eV, or −17 for P 3p. A shell may have gaps between its marks, so its centre is a mean and needn't be a level. Weight in a distant band can pull a mark far out, and the centre too.", "The shares of the highest filled and the lowest empty state are means over any states that are degenerate with them. Those within 0.3 eV can differ, since a flatter band nearby can outweigh that state.", "The rest of the states lies in shells that aren't named, such as most elements' outer s, or in no orbital, as between the atoms. Most metals' empty p shells aren't projected on, so their neighbours' counts and shares take in part of that weight.", "The empty d shell of Sr is projected on for the shares, and not for the counts.", "The d shell of Sr is wide enough to take in part of the neighbours' states, so its weight in the filled states can be too high."], "caution": "The crystal's structure or ground state is in some doubt; see the notes after the results.", "values": {"filled_shells": {"Pd 4d": {"electrons_per_atom": 9.4, "centre_eV": -3.48, "lower_mark_eV": -5.1, "upper_mark_eV": -1.9}, "P 3p": {"electrons_per_atom": 4.3, "centre_eV": -2.93, "lower_mark_eV": -5.3, "upper_mark_eV": -0.7}}, "shares_within_0.3_eV_of_the_valence_band_top_percent": {"P 3p": 50, "Pd 4d": 30, "Sr 4d": 17, "the rest": 3}, "shares_within_0.3_eV_of_the_conduction_band_bottom_percent": {"P 3p": 33, "Pd 4d": 32, "Sr 4d": 18, "the rest": 17}, "shares_of_the_highest_filled_state_percent": {"P 3p": 53, "Pd 4d": 32, "Sr 4d": 15, "the rest": 1}, "shares_of_the_lowest_empty_state_percent": {"Pd 4d": 34, "P 3p": 23, "Sr 4d": 20, "the rest": 23}}, "structure": {"cell": {"a": 4.563, "b": 8.48, "c": 6.821}, "sites": [["Sr", "2a", 0, 0.0979, 0], ["Sr", "2a", 0, 0.3749, 0.4517], ["Pd", "2b", 0.5, 0.153, 0.6872], ["Pd", "2b", 0.5, 0.3447, 0.0849], ["P", "2b", 0.5, 0.1223, 0.3245], ["P", "2b", 0.5, 0.4176, 0.7604]], "relaxed_in": "r²SCAN", "starting_structure": "a calculated one from the Alexandria database"}, "ground_state": {"method": "r²SCAN", "program": "our DFT code", "energy_above_hull_meV_per_atom": 17, "magnetic_order": "none"}, "notes_on_the_results": {"notes": ["The remaining notes are on the crystal's structure and ground state.", "The crystal lies 17 meV per atom above another structure of this formula, one built by analogy with a form of SrPdAs, in space group P6_3/mmc.", "In r²SCAN, a gap as narrow as this crystal's is often half the real one, or less."]}, "run_times": {"this_property": ["Our DFT code, r²SCAN single point with density of states, 2 runs (12 atoms, 140 k-points, 672-point k-mesh for the density of states): 43 to 73 s each on 16 vCPUs (Intel Xeon).", "Of these, the runs added for the analysis of the shells (methods run: r²SCAN) used 19 vCPU-minutes.", "Of these, the runs added for the analysis of the band edges (methods run: r²SCAN) used 11 vCPU-minutes.", "A calculation may also rest on runs that weren't added for it."]}}